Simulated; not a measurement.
{"formula": "WS2", "space_group": "P6_3/mmc", "property": "a dopant's or impurity's charge states, levels and formation energy", "of": {"defect": "Ir on W's site"}, "series": ["Guests on W's site in WS2 (P6_3/mmc)", "Ir on W's site in different crystals"], "results": {"r²SCAN+rVV10": {"method": {"name": "r²SCAN+rVV10 supercell at one k-point, searched from several starting structures in PBEsol, corrected for its size, and set against HSE06's band edges, with the energies of the states that are stable or nearly so from a larger supercell of 114 atoms at four k-points", "program": "VASP 6.6.1 for the supercells and the alignment of the band edges, and our DFT code for the host's permittivities, gap in HSE06 and competing phases, with our own scripts for the search, the relaxations and the size correction", "known_error": "As it's run here, against 33 measured levels of 4d and 5d metals on a site (21 in Si or Ge), this method was 0.18 eV off on average, or 14% of the gap (35% at worst), and mostly too high, where guessing mid-gap is 26% off. Any that it didn't find in the gap (5) count as at its edge. That passed our mark. The tests of the method as it's run here weren't blind: the calculation, and our rules for which values count, were refined after results on those cases had been seen, though nothing was fitted to them. Formation energies were checked only for 8 interstitial 3d metals in Si, and were 0.43 eV (16%) from measured ones on average, and mostly too low.", "formation_energies": "They are VASP's, all shifted by under 0.01 eV, which is our DFT code's difference from it on single points at a charge of −1, each with its own elements. That is because VASP's PAW files here are lighter."}, "values": {"host_band_gap_in_HSE06_eV": 1.58, "stable_charges": [1, 0, -1, -2], "transition_levels": [{"charges": "+1/0", "above_valence_band_eV": 0.43, "below_conduction_band_eV": 1.15}, {"charges": "0/-1", "above_valence_band_eV": 0.78, "below_conduction_band_eV": 0.8}, {"charges": "-1/-2", "above_valence_band_eV": 1.46, "below_conduction_band_eV": 0.12}], "formation_energy_with_fermi_level_at_valence_band_top_eV": {"+2": 3.06, "+1": 2.64, "0": 3.07, "-1": 3.85, "-2": 5.3}, "formation_energy_with_fermi_level_in_mid_gap_eV": 3.06, "growth_for_these_energies": {"favours_the_defect": "most", "chemical_potentials_from_elements_at_0_K_eV": {"Ir": -0.39, "W": -1.54}, "in_equilibrium_with": ["solid IrS₂ from the Materials Project"]}, "unpaired_electrons": {"+1": 0, "0": 1, "-1": 0, "-2": 1}, "capture_of_a_carrier": {"check_of_the_relaxation_energy": {"method": "r²SCAN+rVV10 in VASP, on its own structures, corrected for each cell's size", "in_the_first_supercell_at_one_k_point_eV": 0.13, "in_114_atoms_with_four_k_points_eV": 0.11}, "charge_before": 0, "captures": "electron", "zero_phonon_line_eV": 0.8, "relaxation_energy_eV": 0.13, "mean_phonon_energy_meV": 20, "huang_rhys_factor": 6.3, "classical_barrier_to_nonradiative_capture_eV": 0.89, "emission_peak_if_radiative_eV": 0.68, "emission_width_at_300_K_eV": 0.2}}, "bader_charges": {"method": "Bader's partition of r²SCAN+rVV10's density in our DFT code, on VASP's structures and spins, in units of e. They are usually much smaller than formal charges.", "by_the_cell's_charge": {"+1": {"guest": 0.38, "atom_that_it_replaces": 1.46, "nearest_neighbours": [{"element": "S", "count": 6, "mean_charge": -0.51, "in_the_perfect_crystal": -0.73}]}, "0": {"guest": 0.3, "atom_that_it_replaces": 1.46, "nearest_neighbours": [{"element": "S", "count": 5, "mean_charge": -0.58, "in_the_perfect_crystal": -0.73}]}, "−1": {"guest": 0.27, "atom_that_it_replaces": 1.46, "nearest_neighbours": [{"element": "W", "count": 1, "mean_charge": 1.49, "in_the_perfect_crystal": 1.46}, {"element": "S", "count": 5, "mean_charge": -0.61, "in_the_perfect_crystal": -0.73}]}, "−2": {"guest": 0.28, "atom_that_it_replaces": 1.46, "nearest_neighbours": [{"element": "W", "count": 2, "mean_charge": 1.49, "in_the_perfect_crystal": 1.46}, {"element": "S", "count": 5, "mean_charge": -0.65, "in_the_perfect_crystal": -0.73}]}}}, "second_code": {"method": "Our DFT code repeated the stable states in r²SCAN+rVV10 as single points on VASP's structures and spins, with its own PAW files and its own energies of the elements. It then searched each for a lower electronic state, with the spin free and the atoms held. The structures, the band edges, any change in a larger supercell and any hydrogen-like estimate are taken from the first calculation, so those aren't checked.", "levels_above_valence_band": {"(+1/0)": {"VASP_eV": 0.43, "dft_eV": 0.39, "difference_as_percent_of_the_gap": -2.1}, "(0/−1)": {"VASP_eV": 0.78, "dft_eV": 0.76, "difference_as_percent_of_the_gap": -1.1}, "(−1/−2)": {"VASP_eV": 1.46, "dft_eV": 1.44, "difference_as_percent_of_the_gap": -1.2}}, "formation_energy_from_the_elements_in_mid_gap": {"VASP_eV": 4.21, "dft_eV": 4.2, "difference_as_percent": -0.1}, "search_by_charge": {"+1": "It found no state more than 0.05 eV lower.", "0": "It found no state more than 0.05 eV lower.", "−1": "It found no state more than 0.05 eV lower.", "−2": "It found no state more than 0.05 eV lower."}}, "g0w0": {"method": "Our DFT code ran G₀W₀ from r²SCAN, without spin–orbit coupling, on the host's own cell, with a k-mesh of 5×5×2, and on the defect's closed shells, with the supercell's 54 sites and one k-point. A closed shell's quasiparticle gives the level with the atoms held, and our own code corrects that for the cell's size, taking its charge as a point. It also adds the change that treating the layers as dielectric slabs makes to r²SCAN+rVV10's level in that cell. VASP's energy of the relaxation that follows is added where an electron leaves, and subtracted where one arrives. A level that takes several electrons at once is the mean of its steps. These levels weren't converged in the cell's size or checked against measurements, and a d or f level can depend strongly on the functional from which G₀W₀ starts.", "host's_gap_eV": 1.58, "levels": {"(+1/0)": {"r²SCAN+rVV10's_level_as_percent_of_HSE06's_gap": 27, "G₀W₀'s_level_above_its_valence_band_eV": 0.35, "as_percent_of_its_gap": 22, "steps": [{"from_charge": 1, "to_charge": 0, "G₀W₀'s_level_with_the_atoms_held_eV": 0.76, "r²SCAN+rVV10's_relaxation_energy_eV": 0.31, "change_in_a_larger_supercell_eV": -0.1}]}, "(0/−1)": {"r²SCAN+rVV10's_level_as_percent_of_HSE06's_gap": 49, "G₀W₀'s_level_above_its_valence_band_eV": 0.79, "as_percent_of_its_gap": 50, "steps": [{"from_charge": -1, "to_charge": 0, "G₀W₀'s_level_with_the_atoms_held_eV": 0.64, "r²SCAN+rVV10's_relaxation_energy_eV": 0.14, "change_in_a_larger_supercell_eV": 0.01}]}, "(−1/−2)": {"r²SCAN+rVV10's_level_as_percent_of_HSE06's_gap": 92, "G₀W₀'s_level_above_its_valence_band_eV": 1.57, "as_percent_of_its_gap": 99, "steps": [{"from_charge": -1, "to_charge": -2, "G₀W₀'s_level_with_the_atoms_held_eV": 1.76, "r²SCAN+rVV10's_relaxation_energy_eV": 0.07, "change_in_a_larger_supercell_eV": -0.12}]}}}}, "HSE06": {"method": {"name": "HSE06 supercell at one k-point, with the atoms relaxed from where r²SCAN+rVV10 left them after a search in PBEsol, and corrected for its size, with r²SCAN+rVV10's changes of energy in a larger supercell of 114 atoms at four k-points", "program": "Our DFT code, after the semilocal runs in VASP 6.6.1, with our own scripts for the search, the relaxations and the size correction", "known_error": "As it's run here, against 33 measured levels of 4d and 5d metals on a site (21 in Si or Ge), this method was 0.12 eV off on average, or 10% of the gap (32% at worst), and mostly too high, where guessing mid-gap is 26% off. Any that it didn't find in the gap (6) count as at its edge. That passed our mark. The tests of the method as it's run here weren't blind: the calculation, and our rules for which values count, were refined after results on those cases had been seen, though nothing was fitted to them."}, "values": {"host_band_gap_eV": 1.59, "stable_charges": [1, 0, -1, -2], "transition_levels": [{"charges": "+1/0", "above_valence_band_eV": 0.37, "below_conduction_band_eV": 1.22}, {"charges": "0/-1", "above_valence_band_eV": 0.64, "below_conduction_band_eV": 0.95}, {"charges": "-1/-2", "above_valence_band_eV": 1.38, "below_conduction_band_eV": 0.21}], "capture_of_a_carrier": {"check_of_the_relaxation_energy": {"method": "r²SCAN+rVV10 in VASP, on its own structures, corrected for each cell's size", "in_the_first_supercell_at_one_k_point_eV": 0.13, "in_114_atoms_with_four_k_points_eV": 0.11}, "charge_before": 0, "captures": "electron", "zero_phonon_line_eV": 0.95, "relaxation_energy_eV": 0.16, "mean_phonon_energy_meV": 19, "huang_rhys_factor": 8.1, "classical_barrier_to_nonradiative_capture_eV": 1.01, "emission_peak_if_radiative_eV": 0.79, "emission_width_at_300_K_eV": 0.22}}}, "DD-RSH-CAM": {"method": {"name": "DD-RSH-CAM supercell at one k-point, with the atoms relaxed from where r²SCAN+rVV10 left them after a search in PBEsol, and corrected for its size, with r²SCAN+rVV10's changes of energy in a larger supercell of 114 atoms at four k-points", "program": "Our DFT code, after the semilocal runs in VASP 6.6.1, with our own scripts for the search, the relaxations and the size correction", "known_error": "As it's run here, against 31 measured levels of 4d and 5d metals on a site (21 in Si or Ge), this method was 0.17 eV off on average, or 13% of the gap (32% at worst), and mostly too high, where guessing mid-gap is 25% off. Any that it didn't find in the gap (6) count as at its edge. That passed our mark. It gave no value for 2 more. The tests of the method as it's run here weren't blind: the calculation, and our rules for which values count, were refined after results on those cases had been seen, though nothing was fitted to them."}, "values": {"host_band_gap_eV": 1.62, "stable_charges": [1, 0, -1, -2], "transition_levels": [{"charges": "+1/0", "above_valence_band_eV": 0.36, "below_conduction_band_eV": 1.26}, {"charges": "0/-1", "above_valence_band_eV": 0.69, "below_conduction_band_eV": 0.92}, {"charges": "-1/-2", "above_valence_band_eV": 1.41, "below_conduction_band_eV": 0.21}], "capture_of_a_carrier": {"check_of_the_relaxation_energy": {"method": "r²SCAN+rVV10 in VASP, on its own structures, corrected for each cell's size", "in_the_first_supercell_at_one_k_point_eV": 0.13, "in_114_atoms_with_four_k_points_eV": 0.11}, "charge_before": 0, "captures": "electron", "zero_phonon_line_eV": 0.92, "relaxation_energy_eV": 0.15, "mean_phonon_energy_meV": 19, "huang_rhys_factor": 7.6, "classical_barrier_to_nonradiative_capture_eV": 1.04, "emission_peak_if_radiative_eV": 0.78, "emission_width_at_300_K_eV": 0.21}}}}, "agreement": "The functionals r²SCAN+rVV10, HSE06 and DD-RSH-CAM agree that this defect can turn positive (a donor level) or negative (an acceptor level), and that it is stable at a charge of +1, 0, −1 and −2. A level counts here however deep it is, and needn't dope the crystal. Of the levels that can be compared, (0/−1) differs most: r²SCAN+rVV10, HSE06 and DD-RSH-CAM put it 49%, 40% and 43% of the way up their gaps, and differ by 9% of the gap. These results aren't independent: the hybrids start from r²SCAN+rVV10's structures and spins, or from each other's, and try no other charge, and r²SCAN+rVV10 takes HSE06's band edges.", "formation_energy_from_the_elements_in_mid_gap": {"about": "The guest comes from its element at 0 K, and any atom that it replaces returns to its own, so no compound limits their chemical potentials. The Fermi level is in the middle of HSE06's gap, and each method has its own lowest charge there. The elements have r²SCAN's structures and magnetic orders in each method, but for weak moments and moves worth under 0.05 eV, and any change that r²SCAN found in a larger supercell is added in each. Unless it's noted otherwise, the r²SCAN and rev-vdW-DF2 values are VASP's, shifted by our DFT code's difference from it on single points in r²SCAN. The HSE06 value comes from the same code and supercells as its levels, with no dispersion forces. The rev-vdW-DF2 value comes from single points in VASP on r²SCAN's structures and spins, at each charge within 0.5 eV of the lowest in r²SCAN. HSE06's and rev-vdW-DF2's formation energies haven't been checked against measurements. HSE06's value rests on elemental Ir and W, and a hybrid is poorly suited to a metal with partly filled d bands.", "r²SCAN+rVV10": {"program": "VASP, shifted towards our DFT code", "charge": -1, "energy_eV": 4.21}, "HSE06": {"program": "our DFT code", "charge": -1, "energy_eV": 4.0, "by_charge_with_fermi_level_at_valence_band_top_eV": {"+1": 3.79, "0": 4.15, "−1": 4.79, "−2": 6.18}}, "rev-vdW-DF2": {"program": "VASP, shifted towards our DFT code", "charge": -1, "energy_eV": 4.14}, "agreement": {"on_the_sign": "they agree", "spread_eV": 0.21, "spread_as_percent_of_the_mean_size": 5}}, "explaining_quantities": {"about": "These are for the first supercell, and the charges that came out stable, except those whose energy is only an estimate. Each functional relaxes from the last one's structure, and stops once it's predicted to gain under 8 meV more (16 in r²SCAN, after its first step), so distances may be a few hundredths of an Å off its own minimum, or still the last one's. One k-point can split bonds that should be equal, by as much as 6% for a soft centre in a narrow gap, and so a splitting of that size doesn't show a real distortion. A guest's move off its site may be false too. Orbitals are Kohn–Sham ones at the supercell's one k-point, which misses the band edges, and count from that functional's own valence-band top with no correction for the cell's charge, so they aren't transition levels. The nearest atoms needn't all be bonded.", "host_band_edges_on_r²SCAN+rVV10's_structure_with_the_mean_potentials_aligned": {"r²SCAN+rVV10": {"valence_band_top_eV": 0.0, "conduction_band_bottom_eV": 1.15}, "HSE06": {"valence_band_top_eV": -0.25, "conduction_band_bottom_eV": 1.33}}, "host_static_permittivity_in_r²SCAN_principal_values": [5.4, 13.3, 13.3], "r²SCAN+rVV10": {"moments_and_shares": "within VASP's atomic spheres", "nearest_atoms_of_the_replaced_atom_Å": {"S": [2.4, 2.4, 2.41, 2.41, 2.41, 2.41]}, "by_charge": {"+1": {"no_atom_moved_in_this_functional": true, "nearest_atoms_Å": {"S": [2.34, 2.34, 2.4, 2.4, 2.41, 2.41]}, "guest_off_its_site_Å": 0.29, "largest_move_of_a_host_atom_Å": 0.16, "the_cell's_moment_μB": 0, "highest_filled_orbital": {"eV": -0.32, "percent_on_the_guest": 6}, "lowest_empty_orbital": {"eV": 0.44, "percent_on_the_guest": 19}}, "0": {"no_atom_moved_in_this_functional": true, "nearest_atoms_Å": {"S": [2.29, 2.32, 2.35, 2.39, 2.41], "W": [2.84]}, "guest_off_its_site_Å": 0.5, "largest_move_of_a_host_atom_Å": 0.34, "the_cell's_moment_μB": 1, "moment_on_the_guest_μB": 0.15, "highest_filled_orbital": {"eV": 0.04, "percent_on_the_guest": 18}, "lowest_empty_orbital": {"eV": 0.47, "percent_on_the_guest": 16}}, "-1": {"no_atom_moved_in_this_functional": true, "nearest_atoms_Å": {"S": [2.3, 2.32, 2.33, 2.36, 2.43], "W": [2.75, 2.86]}, "guest_off_its_site_Å": 0.58, "largest_move_of_a_host_atom_Å": 0.35, "the_cell's_moment_μB": 0, "highest_filled_orbital": {"eV": 0.46, "percent_on_the_guest": 14}, "lowest_empty_orbital": {"eV": 1.25, "percent_on_the_guest": 16}}, "-2": {"no_atom_moved_in_this_functional": true, "nearest_atoms_Å": {"S": [2.3, 2.31, 2.34, 2.34, 2.44], "W": [2.73, 2.76]}, "guest_off_its_site_Å": 0.63, "largest_move_of_a_host_atom_Å": 0.35, "the_cell's_moment_μB": 1, "moment_on_the_guest_μB": 0.16, "highest_filled_orbital": {"eV": 1.15, "percent_on_the_guest": 17}, "lowest_empty_orbital": {"eV": 1.41, "percent_on_the_guest": 12}}}}, "HSE06": {"moments_and_shares": "Hirshfeld's and Voronoi's, in our DFT code", "nearest_atoms_of_the_replaced_atom_Å": {"S": [2.39, 2.39, 2.4, 2.4, 2.4, 2.4]}, "by_charge": {"+1": {"nearest_atoms_Å": {"S": [2.33, 2.33, 2.39, 2.39, 2.39, 2.4]}, "guest_off_its_site_Å": 0.28, "largest_move_of_a_host_atom_Å": 0.15, "the_cell's_moment_μB": 0, "highest_filled_orbital": {"eV": -0.41, "percent_on_the_guest": 2}, "lowest_empty_orbital": {"eV": 0.81, "percent_on_the_guest": 15}}, "0": {"nearest_atoms_Å": {"S": [2.28, 2.31, 2.33, 2.38, 2.41], "W": [2.82]}, "guest_off_its_site_Å": 0.51, "largest_move_of_a_host_atom_Å": 0.34, "the_cell's_moment_μB": 1, "moment_on_the_guest_μB": 0.14, "highest_filled_orbital": {"eV": -0.12, "percent_on_the_guest": 12}, "lowest_empty_orbital": {"eV": 0.85, "percent_on_the_guest": 12}}, "-1": {"nearest_atoms_Å": {"S": [2.29, 2.3, 2.32, 2.36, 2.43], "W": [2.75]}, "guest_off_its_site_Å": 0.58, "largest_move_of_a_host_atom_Å": 0.35, "the_cell's_moment_μB": 0, "highest_filled_orbital": {"eV": 0.37, "percent_on_the_guest": 9}, "lowest_empty_orbital": {"eV": 1.7, "percent_on_the_guest": 12}}, "-2": {"nearest_atoms_Å": {"S": [2.29, 2.29, 2.33, 2.33, 2.44], "W": [2.72, 2.76]}, "guest_off_its_site_Å": 0.64, "largest_move_of_a_host_atom_Å": 0.35, "the_cell's_moment_μB": 1, "moment_on_the_guest_μB": 0.16, "highest_filled_orbital": {"eV": 1.17, "percent_on_the_guest": 13}, "lowest_empty_orbital": {"eV": 1.88, "percent_on_the_guest": 5}}}}, "DD-RSH-CAM": {"moments_and_shares": "Hirshfeld's and Voronoi's, in our DFT code", "nearest_atoms_of_the_replaced_atom_Å": {"S": [2.39, 2.39, 2.4, 2.4, 2.4, 2.4]}, "by_charge": {"+1": {"nearest_atoms_Å": {"S": [2.33, 2.33, 2.39, 2.39, 2.39, 2.4]}, "guest_off_its_site_Å": 0.28, "largest_move_of_a_host_atom_Å": 0.15, "the_cell's_moment_μB": 0, "highest_filled_orbital": {"eV": -0.38, "percent_on_the_guest": 3}, "lowest_empty_orbital": {"eV": 0.86, "percent_on_the_guest": 14}}, "0": {"nearest_atoms_Å": {"S": [2.28, 2.31, 2.33, 2.39, 2.41], "W": [2.83]}, "guest_off_its_site_Å": 0.51, "largest_move_of_a_host_atom_Å": 0.34, "the_cell's_moment_μB": 1, "moment_on_the_guest_μB": 0.14, "highest_filled_orbital": {"eV": -0.08, "percent_on_the_guest": 11}, "lowest_empty_orbital": {"eV": 0.91, "percent_on_the_guest": 11}}, "-1": {"nearest_atoms_Å": {"S": [2.29, 2.3, 2.32, 2.36, 2.43], "W": [2.75]}, "guest_off_its_site_Å": 0.58, "largest_move_of_a_host_atom_Å": 0.35, "the_cell's_moment_μB": 0, "highest_filled_orbital": {"eV": 0.4, "percent_on_the_guest": 9}, "lowest_empty_orbital": {"eV": 1.73, "percent_on_the_guest": 12}}, "-2": {"nearest_atoms_Å": {"S": [2.29, 2.3, 2.33, 2.33, 2.45], "W": [2.72, 2.76]}, "guest_off_its_site_Å": 0.63, "largest_move_of_a_host_atom_Å": 0.34, "the_cell's_moment_μB": 1, "moment_on_the_guest_μB": 0.17, "highest_filled_orbital": {"eV": 1.15, "percent_on_the_guest": 12}, "lowest_empty_orbital": {"eV": 1.91, "percent_on_the_guest": 7}}}}}, "structure": {"host": {"relaxed_in": "r²SCAN+rVV10", "relaxed_by": "our DFT code", "cell": {"a": 3.17, "c": 12.494}, "sites": [["W", "2c", "1/3", "2/3", 0.25], ["S", "4f", "1/3", "2/3", 0.6249]], "starting_structure": "a measured one from the Crystallography Open Database"}, "defect_in_r²SCAN+rVV10": {"supercell_vectors_Å": [[9.511, 0.0, 0.0], [4.756, 8.237, 0.0], [0.0, 0.0, 12.494]], "the_16_nearest_atoms_from_the_guest_by_charge_Å": {"+1": [["S", -0.01, 1.7, 1.61], ["S", -0.01, 1.7, -1.61], ["S", -1.47, -1.2, -1.47], ["S", -1.47, -1.2, 1.47], ["S", 1.47, -1.2, -1.47], ["S", 1.47, -1.2, 1.48], ["W", 1.56, 2.52, 0.0], ["W", -1.58, 2.53, 0.0], ["W", 3.15, -0.3, 0.0], ["W", -3.17, -0.3, 0.0], ["W", 1.54, -3.16, 0.0], ["W", -1.56, -3.15, 0.0], ["S", 3.14, 1.53, 1.55], ["S", 3.14, 1.53, -1.55], ["S", -3.14, 1.52, 1.55], ["S", -3.15, 1.52, -1.55]], "0": [["S", 1.66, -0.64, -1.45], ["S", -1.79, -0.52, -1.37], ["S", 1.48, -0.54, 1.74], ["S", -1.64, -0.39, 1.69], ["S", -0.16, 2.14, -1.1], ["W", 1.53, -2.38, 0.2], ["W", -1.72, -2.31, 0.22], ["W", 3.04, 0.36, 0.24], ["S", -0.15, 2.5, 2.03], ["W", -3.35, 0.44, 0.25], ["W", 1.4, 3.17, 0.36], ["S", -0.13, -3.28, -1.32], ["W", -1.74, 3.19, 0.37], ["S", -0.12, -3.22, 1.78], ["S", 2.98, 2.25, -1.26], ["S", 3.02, 2.21, 1.84]], "-1": [["S", 1.63, -0.59, -1.51], ["S", 1.45, -0.5, 1.74], ["S", -1.84, -0.39, -1.36], ["S", -1.68, -0.24, 1.65], ["S", -0.25, 2.16, -1.08], ["W", 1.5, -2.3, 0.18], ["W", -1.8, -2.21, 0.21], ["W", 2.97, 0.42, 0.21], ["S", -0.25, 2.54, 2.0], ["S", -0.21, -3.19, -1.33], ["W", -3.45, 0.57, 0.24], ["W", 1.31, 3.25, 0.34], ["S", -0.19, -3.12, 1.75], ["W", -1.86, 3.25, 0.35], ["S", 2.88, 2.32, -1.27], ["S", 2.92, 2.28, 1.8]], "-2": [["S", -1.81, -0.34, -1.39], ["S", 1.72, -0.47, -1.47], ["S", -1.63, -0.2, 1.66], ["S", 1.55, -0.36, 1.72], ["S", -0.11, 2.2, -1.04], ["W", 1.6, -2.2, 0.19], ["W", -1.73, -2.15, 0.21], ["W", 3.14, 0.54, 0.22], ["S", -0.12, 2.59, 2.0], ["S", -0.09, -3.09, -1.32], ["W", -3.37, 0.64, 0.23], ["S", -0.08, -3.03, 1.76], ["W", 1.46, 3.35, 0.35], ["W", -1.72, 3.33, 0.36], ["S", 3.03, 2.42, -1.27], ["S", 3.07, 2.38, 1.82]]}}}, "notes": {"on all the methods": ["Charges from +3 to −3 were calculated, in a supercell of 54 atoms whose images lie 9.5 Å apart. There, at one mean-value k-point, away from Γ, VASP relaxed 105 defect structures with PBEsol, and then, with r²SCAN+rVV10, the best at each charge that the defect held. A relaxation stops, often at its first step in the second functional, once it is predicted to gain under 4 meV more in the first or 8 meV in the second (16 after its first step), and that gain is counted. One that runs out of steps may have up to 50 meV left. The size correction (after Kumagai and Oba) uses a static permittivity of 5.4 to 13.3 by axis. That correction takes the crystal as uniform, and served for the search's comparisons of sites, structures and spins in PBEsol and r²SCAN+rVV10, and for relaxation energies. For the formation energies and levels it was then replaced, in each functional and supercell, by a like correction for a Gaussian charge in a stack of dielectric slabs, one for each layer, with 0.8 Å of vacuum between them and the same overall permittivities. That includes a dipole across the nearest gap between layers, whose size was matched to the far atoms' potentials. None of the tests against measurements used the slabs. Of the structures in PBEsol, 64 began from random distortions, at charges of +2, +1, 0, −1, −2 and −3. Where PBEsol left other forms near the best there, the lowest few were relaxed in r²SCAN+rVV10 too. Last, seven in PBEsol began from the best structure of a nearby charge. That stage found no clearly lower state that is counted. Since the first supercell's size can decide between close structures, three more of them, at charges of +1, 0 and −1, were relaxed in r²SCAN+rVV10 in a larger one too. No clearly lower state came of that.", "Only the nearest neighbours are listed, so longer bonds may be left out.", "Every value leaves out spin–orbit coupling, which in r²SCAN+rVV10 narrows the host's gap by 0.05 eV (4%). It is strong in the 5d shell of Ir, so any level or spin that involves that shell is less sure.", "The host was relaxed with its symmetry kept. On a coarser k-mesh that both codes took, VASP's gap with the supercell's PAW files differs from our DFT code's in HSE06 by +0.033 eV (+2.1%), and in DD-RSH-CAM by +0.042 eV (+2.6%). The conduction-band bottom is set by our DFT code's gap, so depths below it from VASP's cells would change by as much against VASP's own.", "DD-RSH-CAM's share of exact exchange comes from the electronic permittivity in r²SCAN, and wasn't made self-consistent. Fitted to the screening in the random-phase approximation on r²SCAN's bands, its inverse range is 1.40 Å⁻¹.", "The search can still miss a lower structure. In 91 settled defects of a random sample, twelve further random starting structures at each charge that they held lowered the least energy at some Fermi level by over 0.1 eV in 11, in r²SCAN's first supercell. The median of those falls was 0.4 eV (17% of the gap), and the largest 1.9 eV. Counting unstable charges too, 27 of 424 states fell by over 0.1 eV. This record's values include no such further random structures.", "To scale any error here, 0.1 eV is 6.3% of this crystal's gap in HSE06. The tests and other runs of ours that the methods' notes cite mostly used earlier builds of the programs."], "on r²SCAN+rVV10": ["Aligned by the mean electrostatic potential, HSE06's valence-band top lies 0.25 eV below r²SCAN+rVV10's, and its conduction-band bottom 0.19 eV above r²SCAN+rVV10's, whose gap is 1.15 eV with the supercell's settings. Unless it is said below, a deep level stays put while those edges move, so its depth changes by that edge's shift.", "With r²SCAN+rVV10, VASP also relaxed the states that are stable or nearly so in a larger supercell, of 114 atoms whose images lie 13.8 Å apart, and corrected them likewise. That changed their energies by +0.25 eV at +1, +0.15 eV at 0, +0.16 eV at −1, +0.03 eV at −2 and −0.07 eV at −3. In that cell they and the perfect crystal were last relaxed with four k-points in place of one, which by itself changed their energies by up to 0.08 eV. The results include those changes, while the structures and the relaxation that follows a capture are the first cell's. Any other charge takes the change of the nearest one that was repeated. Counting from the valence-band top, the first cell alone gave (+1/0) at 0.53 eV; (0/−1) at 0.77 eV. A still larger cell might move (+1/0), (−1/−2) and the formation energy by up to as much again, either way.", "At a charge of −1, it has 5 S at 2.30 to 2.43 Å and 1 W at 2.75 Å, where W had 6 S at 2.41 Å (of which 1 S is now 3.24 Å away), and lies 0.6 Å off the site. At a charge of −2, with one unpaired electron and 63% of the atoms' spin on two W and one Ir, it has 5 S at 2.30 to 2.44 Å and 2 W at 2.73 to 2.76 Å, where W had 6 S at 2.41 Å (of which 1 S is now 3.27 Å away), and lies 0.6 Å off the site. At a charge of 0, with one unpaired electron and 70% of the atoms' spin on two W and one Ir, it has 5 S at 2.29 to 2.41 Å, where W had 6 S at 2.41 Å (of which 1 S is now 3.23 Å away), and lies 0.5 Å off the site. At a charge of +1, it has 6 S at 2.34 to 2.41 Å, where W had 6 S at 2.41 Å, and lies 0.3 Å off the site.", "At a charge of 0 the defect can capture an electron from the conduction-band bottom, which frees 0.80 eV. The atoms then move, by 2.3 amu^½ Å in mass-weighted distance, and give 0.13 eV to phonons, so the emission peaks at 0.68 eV. By the forces that set off that motion, the phonons' mean energy is 20 meV, and so the Huang–Rhys factor is 6.3. That makes the band 0.12 eV wide at half its height in the cold, and 0.20 eV at 300 K. The two states' parabolas cross 0.89 eV up, which is the classical barrier to capture without light. Any error in HSE06's gap passes into these energies. Stiff modes rule the phonons' mean energy, so the Huang–Rhys factor is a lower bound. This isn't the light of a transition within Ir's own d or f shells, which wasn't calculated. In our tests of an earlier version of this method in GaN, emission peaks were 0.15 to 0.9 eV too low, or 4 to 26% of its gap.", "Each layer's mean position in its plane was held, since in a supercell one defect can make whole layers slide, as it couldn't in a large crystal. Where Ir has a partly filled d or f shell, its levels are less sure, since r²SCAN misplaces such a shell. That near the conduction-band bottom, and at so high a charge, (−1/−2) may not lie in the gap at all, given the error of the correction for the cell's size. No sure result came of the search for a distortion that traps a hole at a charge of −3, so a lower state at a charge of −2 may have been missed.", "These numbers aren't settled, and are only for information. With the Fermi level at the valence-band top, the formation energy came out at 7.14 eV at a charge of −3.", "With the Fermi level at the valence-band top, the formation energy is 3.86 eV at a charge of +3. By these runs that charge is never stable, and in a larger cell the defect may not keep it.", "At a charge of +2, where it isn't stable, the last carriers may be the band's own, which only so small a cell holds near the defect. The level (−1/−2) lies inside r²SCAN's own conduction band, and would leave the gap if it moved with that edge to HSE06's.", "The chemical potentials rest on energies at 0 K in r²SCAN+rVV10, by our DFT code, of the elements, the host and any competing phases, each relaxed within its symmetry and searched for lower magnetic states in small cells. Those phases were picked from lists of known and predicted crystals by earlier calculations and learned potentials' estimates, so one may have been missed. Unmeasured cells that seem to be only the host with a little of the guest weren't counted.", "The formation energy depends only on the difference between the two chemical potentials, and other pairs may give the same."], "on HSE06": ["Our DFT code then relaxed the perfect cell and ten of the defect's structures in HSE06, on the same lattice but without dispersion forces. The perfect cell's atoms moved by up to 0.01 Å, which gained 0.04 eV, and the defect's structures were given the same moves beforehand. The valence-band top and the gap of 1.59 eV are HSE06's by our DFT code for the crystal's own cell, whose atoms were relaxed likewise, but on a k-mesh and with its symmetry kept. That widened the gap by 0.01 eV.", "At each structure's end our DFT code searched for a lower electronic state, with the net spin free. The atoms were held in that search, so it can miss a state that is lower only once they have moved. At a charge of +3 it found a state 0.15 eV lower, with a net moment of 0.0 μB, which isn't counted, since a carrier is in a band or a wide orbital there, which gains too much by exchange with itself in so small a cell.", "With r²SCAN+rVV10, VASP also relaxed the states that are stable or nearly so in a larger supercell, of 114 atoms whose images lie 13.8 Å apart, and corrected them likewise. That changed their energies by +0.25 eV at +1, +0.15 eV at 0, +0.16 eV at −1, +0.03 eV at −2 and −0.07 eV at −3. In that cell they and the perfect crystal were last relaxed with four k-points in place of one, which by itself changed their energies by up to 0.08 eV. HSE06 wasn't run in that cell, and its energies at those charges are given the same changes. A still larger cell might move a level by up to as much again, either way. Any other charge takes the change of the nearest one that was repeated.", "As the Fermi level rises through the gap, the defect's charge goes from +1 to 0, then −1, then −2. (+1/0) lies 0.37 eV above the valence-band top and 1.22 eV below the conduction-band bottom. (0/−1) lies 0.64 eV above the valence-band top and 0.95 eV below the conduction-band bottom. (−1/−2) lies 1.38 eV above the valence-band top and 0.21 eV below the conduction-band bottom.", "Counting from the valence-band top, the study from r²SCAN+rVV10's energies, in HSE06's gap of 1.58 eV on r²SCAN's structure, has (+1/0) at 0.43 eV; (0/−1) at 0.78 eV; (−1/−2) at 1.46 eV.", "At a charge of −1, it has 5 S at 2.29 to 2.43 Å and 1 W at 2.75 Å, where W had 6 S at 2.40 Å (of which 1 S is now 3.24 Å away), and lies 0.6 Å off the site. At a charge of 0, with one unpaired electron and 67% of the atoms' spin on two W and one Ir, it has 5 S at 2.28 to 2.41 Å, where W had 6 S at 2.40 Å (of which 1 S is now 3.23 Å away), and lies 0.5 Å off the site. At a charge of −2, with one unpaired electron and 59% of the atoms' spin on two W and one Ir, it has 5 S at 2.29 to 2.44 Å and 2 W at 2.72 to 2.76 Å, where W had 6 S at 2.40 Å (of which 1 S is now 3.28 Å away), and lies 0.6 Å off the site. At a charge of +1, it has 6 S at 2.33 to 2.40 Å, where W had 6 S at 2.40 Å, and lies 0.3 Å off the site.", "The defect's own relaxation in HSE06 gained 0.00 eV at +3, 0.01 eV at +2, 0.01 eV at +1, 0.01 eV at 0, 0.01 eV at −1, 0.01 eV at −2 and 0.01 eV at −3.", "At a charge of 0 the defect can capture an electron from the conduction-band bottom, which frees 0.95 eV. The atoms then move, by 2.3 amu^½ Å in mass-weighted distance, and give 0.16 eV to phonons, so the emission peaks at 0.79 eV. By the forces that set off that motion, the phonons' mean energy is 19 meV, and so the Huang–Rhys factor is 8.1. That makes the band 0.13 eV wide at half its height in the cold, and 0.22 eV at 300 K. The two states' parabolas cross 1.0 eV up, which is the classical barrier to capture without light. Any error in HSE06's gap passes into these energies. Stiff modes rule the phonons' mean energy, so the Huang–Rhys factor is a lower bound. This isn't the light of a transition within Ir's own d or f shells, which wasn't calculated. This hybrid's light, as it's calculated here, wasn't checked against measurement.", "Each layer's mean position in its plane was held, since in a supercell one defect can make whole layers slide, as it couldn't in a large crystal. Where Ir has a partly filled d or f shell, its levels are less sure, since its starting structures and spins come from semilocal functionals, and a hybrid too can misplace such a shell. That near the conduction-band bottom, and at so high a charge, (−1/−2) may not lie in the gap at all, given the error of the correction for the cell's size. No sure result came of the search for a distortion that traps a hole at a charge of −3, so a lower state at a charge of −2 may have been missed."], "on DD-RSH-CAM": ["Our DFT code then relaxed the perfect cell and ten of the defect's structures in DD-RSH-CAM, on the same lattice but without dispersion forces. The perfect cell's atoms moved by up to 0.01 Å, which gained 0.03 eV, and the defect's structures were given the same moves beforehand. The valence-band top and the gap of 1.62 eV are DD-RSH-CAM's by our DFT code for the crystal's own cell, whose atoms were relaxed likewise, but on a k-mesh and with its symmetry kept. That widened the gap by 0.01 eV. DD-RSH-CAM's share of exact exchange falls from 100% at short range to 9% at long range, which is the inverse of the crystal's electronic permittivity, and is half way between at 0.3 Å. Where a band edge is made of d levels whose shell isn't full, DD-RSH-CAM's gap can be far too wide: by 1 to 3 eV in the monoxides from MnO to NiO (Liu et al., 2020, J. Phys.: Condens. Matter 32, 015502). In our tests it is 0.7 eV too wide in TiO₂, whose shell is empty, and in LiCoO₂, whose cobalt has no moment, it is 6.5 eV where HSE06 gives 4.2.", "At each structure's end our DFT code searched for a lower electronic state, with the net spin free. The atoms were held in that search, so it can miss a state that is lower only once they have moved. At a charge of +3 it found a state 0.10 eV lower, with a net moment of 0.0 μB, which isn't counted, since a carrier is in a band or a wide orbital there, which gains too much by exchange with itself in so small a cell.", "With r²SCAN+rVV10, VASP also relaxed the states that are stable or nearly so in a larger supercell, of 114 atoms whose images lie 13.8 Å apart, and corrected them likewise. That changed their energies by +0.25 eV at +1, +0.15 eV at 0, +0.16 eV at −1, +0.03 eV at −2 and −0.07 eV at −3. In that cell they and the perfect crystal were last relaxed with four k-points in place of one, which by itself changed their energies by up to 0.08 eV. DD-RSH-CAM wasn't run in that cell, and its energies at those charges are given the same changes. A still larger cell might move a level by up to as much again, either way. Any other charge takes the change of the nearest one that was repeated.", "As the Fermi level rises through the gap, the defect's charge goes from +1 to 0, then −1, then −2. (+1/0) lies 0.36 eV above the valence-band top and 1.26 eV below the conduction-band bottom. (0/−1) lies 0.69 eV above the valence-band top and 0.92 eV below the conduction-band bottom. (−1/−2) lies 1.41 eV above the valence-band top and 0.21 eV below the conduction-band bottom.", "Counting from the valence-band top, the study from r²SCAN+rVV10's energies, in HSE06's gap of 1.6 eV, has (+1/0) at 0.43 eV; (0/−1) at 0.78 eV; (−1/−2) at 1.46 eV. That puts (+1/0) 1.15 eV, (0/−1) 0.80 eV and (−1/−2) 0.12 eV below HSE06's conduction-band bottom.", "At a charge of −1, it has 5 S at 2.29 to 2.43 Å and 1 W at 2.75 Å, where W had 6 S at 2.40 Å (of which 1 S is now 3.24 Å away), and lies 0.6 Å off the site. At a charge of 0, with one unpaired electron and 66% of the atoms' spin on two W and one Ir, it has 5 S at 2.28 to 2.41 Å, where W had 6 S at 2.40 Å (of which 1 S is now 3.23 Å away), and lies 0.5 Å off the site. At a charge of −2, with one unpaired electron and 59% of the atoms' spin on two W and one Ir, it has 5 S at 2.29 to 2.45 Å and 2 W at 2.72 to 2.76 Å, where W had 6 S at 2.40 Å (of which 1 S is now 3.27 Å away), and lies 0.6 Å off the site. At a charge of +1, it has 6 S at 2.33 to 2.40 Å, where W had 6 S at 2.40 Å, and lies 0.3 Å off the site.", "The defect's own relaxation in DD-RSH-CAM gained 0.01 eV at +3, 0.01 eV at +2, 0.01 eV at +1, 0.01 eV at 0, 0.01 eV at −1, 0.01 eV at −2 and 0.01 eV at −3.", "At a charge of 0 the defect can capture an electron from the conduction-band bottom, which frees 0.92 eV. The atoms then move, by 2.3 amu^½ Å in mass-weighted distance, and give 0.15 eV to phonons, so the emission peaks at 0.78 eV. By the forces that set off that motion, the phonons' mean energy is 19 meV, and so the Huang–Rhys factor is 7.6. That makes the band 0.12 eV wide at half its height in the cold, and 0.21 eV at 300 K. The two states' parabolas cross 1.0 eV up, which is the classical barrier to capture without light. Any error in DD-RSH-CAM's gap passes into these energies. Stiff modes rule the phonons' mean energy, so the Huang–Rhys factor is a lower bound. This isn't the light of a transition within Ir's own d or f shells, which wasn't calculated. This hybrid's light, as it's calculated here, wasn't checked against measurement.", "Each layer's mean position in its plane was held, since in a supercell one defect can make whole layers slide, as it couldn't in a large crystal. Where Ir has a partly filled d or f shell, its levels are less sure, since its starting structures and spins come from semilocal functionals, and a hybrid too can misplace such a shell. That near the conduction-band bottom, and at so high a charge, (−1/−2) may not lie in the gap at all, given the error of the correction for the cell's size. No sure result came of the search for a distortion that traps a hole at a charge of −3, so a lower state at a charge of −2 may have been missed."]}, "run_times": ["HSE06 single point, with a search for lower states, in our DFT code (54 atoms): 169 s on 8 vCPUs (AMD EPYC).", "HSE06 relaxation, with a search for lower states, in our DFT code (54 atoms): 97 s on 8 vCPUs (AMD EPYC).", "HSE06 band edges of the host in our DFT code (6 atoms): 5 s on 16 vCPUs (AMD EPYC).", "HSE06 relaxation of the host's own cell in our DFT code (6 atoms): 15 s on 8 vCPUs (AMD EPYC).", "HSE06 band edges of the host in our DFT code (6 atoms): 19 s on 8 vCPUs (AMD EPYC).", "HSE06 relaxation, with a search for lower states, in our DFT code, 10 runs (54 atoms): 14 to 34 s each on one H200.", "DD-RSH-CAM single point, with a search for lower states, in our DFT code (54 atoms): 373 s on 8 vCPUs (AMD EPYC).", "DD-RSH-CAM relaxation, with a search for lower states, in our DFT code (54 atoms): 121 s on 8 vCPUs (AMD EPYC).", "DD-RSH-CAM band edges of the host in our DFT code (6 atoms): 8 s on 16 vCPUs (AMD EPYC).", "DD-RSH-CAM relaxation of the host's own cell in our DFT code (6 atoms): 13 s on 8 vCPUs (AMD EPYC).", "DD-RSH-CAM band edges of the host in our DFT code (6 atoms): 12 s on 8 vCPUs (AMD EPYC).", "DD-RSH-CAM relaxation, with a search for lower states, in our DFT code, 10 runs (54 atoms): 22 to 49 s each on one H200.", "HSE06 single point, with a search for lower states, in our DFT code (54 atoms): 9 s on one H200.", "DD-RSH-CAM single point, with a search for lower states, in our DFT code (54 atoms): 11 s on one H200.", "HSE06 single point of a reference in our DFT code, 2 runs (1 atoms): 14 to 16 s each on 8 vCPUs (AMD EPYC).", "r²SCAN+rVV10 single point, with a search for lower states, in our DFT code, 5 runs (54 atoms): 76 to 226 s each on 8 vCPUs (AMD EPYC, Intel Xeon).", "r²SCAN+rVV10 single point of a reference in our DFT code, 2 runs (1 atoms): 9 to 10 s each on 8 vCPUs (Intel Xeon).", "G₀W₀ of the host in our DFT code (6 atoms): 49 s on 16 vCPUs (Intel Xeon).", "G₀W₀ of a doped supercell in our DFT code, 2 runs (54 atoms): 82 to 85 s each on 16 vCPUs (Intel Xeon)."]}